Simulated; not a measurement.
{"formula": "RhAu7", "space_group": "Fm-3m", "property": "plasma frequency and Fermi velocity", "method": {"name": "r²SCAN", "program": "The DFT code and BoltzTraP2 26.3.1", "known_error": "In our tests on 28 metals, its plasma frequencies missed the measured ones by 13% in the median and were mostly too high, most of all in the magnets Fe and FeSn, at 1.7 and 2.6 times the measured."}, "notes": ["BoltzTraP2 interpolated the bands from 364 irreducible k-points. The sums over the Fermi surface are at 300 K, without spin–orbit coupling. The plasma frequency is Drude's, unscreened. All electrons are taken to have one mean free path λ, which isn't calculated. Correlations that make electrons heavier are left out."], "values": {"plasma_frequency_eV": 4.87, "rms_fermi_velocity_1e5_m_per_s": 4.93, "resistivity_times_mean_free_path_1e-16_ohm_m2": 11.8}, "structure": {"cell": {"a": 8.167}, "sites": [["Rh", "4a", 0, 0, 0], ["Au", "4b", 0.5, 0.5, 0.5], ["Au", "24d", 0, 0.25, 0.25]], "relaxed_in": "r²SCAN", "starting_structure": "a calculated one from the Alexandria database"}, "ground_state": {"method": "r²SCAN", "program": "dft", "energy_above_hull_meV_per_atom": 71, "magnetic_order": "none"}, "notes_on_the_results": {"notes": ["On their own k-mesh, these sums have 0.64 states per eV and atom at the Fermi level."]}, "run_times": {"this_property": ["r²SCAN single point with band energies, 3 runs (8 atoms, 7×7×7 k-mesh): from 8 s (bands at 29 k-points) to 17 s (bands at 145 k-points) on 4 vCPUs (AMD EPYC), summing to 38 s.", "r²SCAN single point with band energies, 4 runs (8 atoms, 7×7×7 k-mesh): from 9 s (bands at 364 k-points) to 14 s (bands at 320 k-points) on 16 vCPUs (AMD EPYC), summing to 48 s.", "BoltzTraP2, band interpolation and Boltzmann transport, 4 runs (8 atoms, 8 bands): from 15 s (72 irreducible k-points) to 18 s (29 irreducible k-points) on 4 vCPUs (Intel Xeon), summing to 64 s.", "Together these used 20 vCPU-minutes."]}}